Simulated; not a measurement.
{"formula": "CsNH2SO3", "space_group": "P2_1/c", "property": "large polarons", "method": {"name": "r²SCAN, by Fröhlich's model and Feynman's solution of it, from the band masses, the Born charges and the vibrations at Γ", "program": "dft", "known_error": "In our tests on six simple semiconductors and halides, the electrons' coupling lay within 20% of the value that follows from measurements in five (listed by Devreese, arXiv:cond-mat/0004497) and was half of it in CuCl (whose measured phonon we took from memory), and holes, edges of d or f bands and compounds of Pb, Bi or Po weren't tested."}, "notes": ["Masses are in electron masses, at the polar phonons' energy from each band edge, and α is the Fröhlich coupling. The model leaves out short-range forces, which can trap a carrier whatever its α.", "Here k is in the reciprocal vectors of the cell that is given.", "The remaining notes are on the crystal's structure and ground state.", "The gap in r²SCAN is typically 20 to 30% too narrow, by our tests."], "caution": "The crystal's structure or ground state is in some doubt; see the notes after the results.", "values": {"electron_frohlich_coupling": 4.24, "electron_polaron_binding_meV": 122, "electron_polaron_mass_m_e": 1.4, "hole_frohlich_coupling": 17.4, "hole_polaron_binding_meV": null, "hole_polaron_mass_m_e": null, "mean_longitudinal_polar_phonon_meV": 27}, "structure": {"cell": {"a": 8.231, "b": 7.61, "c": 8.431, "beta": 116.14}, "sites": [["Cs", "4e", 0.1846, 0.1449, 0.4433], ["N", "4e", 0.3573, 0.5325, 0.6443], ["H", "4e", 0.3663, 0.6084, 0.7481], ["H", "4e", 0.4841, 0.0104, 0.1693], ["S", "4e", 0.277, 0.6509, 0.4605], ["O", "4e", 0.105, 0.7209, 0.4431], ["O", "4e", 0.2581, 0.525, 0.3218], ["O", "4e", 0.4064, 0.7089, 0.9764]], "relaxed_in": "r²SCAN", "starting_structure": "a measured one from the Crystallography Open Database"}, "ground_state": {"method": "r²SCAN", "program": "dft", "energy_above_hull_meV_per_atom": 60, "magnetic_order": "none"}, "notes_on_the_results": {"notes": ["ε∞ is 2.36 and ε₀ is 5.46, and 1/ε∞ − 1/ε₀, as a mean over directions, is 0.241. The longitudinal polar modes that screen most lie between 12 and 148 meV. One mean stands for them only roughly.", "Electrons, at Γ: the conductivity mass is 0.49, and α uses ⟨√m⟩² = 0.49. Summed over the polar modes, α is 4.24, and with a mean phonon of 27 meV the length √(ħ/2mω) is 17.0 Å. The polaron is bound by 122 meV, and its mass is 1.4.", "Holes, at the zone-boundary point k = (0.5, 0, 0): the conductivity mass is 8.1, and α uses ⟨√m⟩² = 8.2. Summed over the polar modes, α is 17.43, and with a mean phonon of 27 meV the length √(ħ/2mω) is 4.2 Å. The polaron is bound by 939 meV, and its mass is 17000. With the band's anisotropy, the coupling adds to the polaron's mass, to first order, as α = 20.72 would in a round band. By direction and band, the masses run from about 4.6 to 34 or more, so one mass stands for them only roughly. The polaron's binding and mass count as no value, since so strongly coupled a carrier may well trap itself and hop, which a large polaron's model doesn't describe. At Γ the valence bands are within 0.03 eV of this edge, which a parabola with that conductivity mass wouldn't be, so the holes' values are rough.", "Each band within 0.12 eV of an edge is calculated out to 0.4 Å⁻¹ from it, and interpolated smoothly between the calculated directions. The conductivity mass is from the carriers' mean squared speed in those bands, by Boltzmann's weights. Their kT is set to two fifths of the phonons' energy, so that a parabolic band's current would be carried at that energy.", "For the coupling and the range of masses, a band is taken as a parabola in each direction, which understates α and the polaron's mass where it flattens further out. Where it doesn't reach the phonons' energy, the parabola is fitted where it comes nearest to that, and is rough. In the coupling, a split-off band counts by its Boltzmann factor at 300 K, or is left out if it's over 0.04 eV away and flat in some direction. A polaron's mass is the conductivity mass times the factor that Feynman's whole solution gives for the ellipsoid that best fits its band.", "The remaining notes are on the crystal's structure and ground state.", "Learned potentials relaxed some other structures of this formula and put them higher, and DFT didn't calculate them, so one may still be lower."]}, "run_times": {"this_property": ["r²SCAN DFPT Γ-point phonons, permittivity and Born charges with their ground state (32 atoms, 3×3×3 k-mesh, further k-points of its own for the field's response): 76 s on 16 vCPUs (AMD EPYC).", "r²SCAN single point with band energies, 2 runs (32 atoms, 3×3×3 k-mesh, bands at 105 k-points): 19 to 20 s each on 16 vCPUs (AMD EPYC).", "Together these used 31 vCPU-minutes."]}}